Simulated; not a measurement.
{"formula": "LiSr3SbO6", "space_group": "R-3c", "property": "infrared spectrum", "method": {"name": "r²SCAN, from the harmonic vibrations at Γ and the Born charges", "program": "dft", "known_error": "In our tests of r²SCAN on 200 measured infrared and Raman lines of 41 crystals, half of the frequencies were within 1.6% and nine in ten within 7%, soft ones worst, but no intensity was compared with a measurement."}, "notes": ["By symmetry, the optical modes are 4A1g + 10Eg, seen in Raman spectra alone; 6A2u + 11Eu, seen in infrared spectra alone; and 5A1u + 6A2g, seen in neither.", "Only a few kinds of bond are examined in naming a mode's motion, so it may also stretch others.", "The lines are at their harmonic, transverse frequencies. Stability away from Γ wasn't calculated. Intensities are areas, averaged over directions and for a mole of the formula as it's written. A relative one has the largest as 100, and is null where symmetry forbids the line. Brackets give the direction of the field that is absorbed. Only the main shares of the kinetic energy are given.", "The values leave out spin–orbit coupling.", "The remaining notes are on the crystal's structure and ground state.", "The gap in r²SCAN is typically 20 to 30% too narrow, by our tests."], "caution": "Some of these results are doubtful; see the notes after them.", "structure": {"cell": {"a": 9.785, "c": 11.204}, "sites": [["Li", "6a", 0, 0, 0.25], ["Sr", "18e", 0.3517, 0, 0.25], ["Sb", "6b", 0, 0, 0], ["O", "36f", 0.0236, 0.1757, 0.3953]], "relaxed_in": "r²SCAN", "starting_structure": "a calculated one from the Materials Project"}, "values": {"infrared_active_lines": 17, "strongest_line_cm-1": 597, "its_intensity_km_per_mol": 1196, "total_intensity_km_per_mol": 6790, "highest_polar_longitudinal_frequency_cm-1": 678, "lines": [{"frequency_cm-1": 101, "symmetry": "Eg", "relative_intensity": null, "raman_active": true, "kinetic_energy": "Sr 44%, O 29%, Li 27%"}, {"frequency_cm-1": 109, "symmetry": "A2u (∥ c)", "relative_intensity": 0, "raman_active": false, "kinetic_energy": "Sr 75%, Sb 17%"}, {"frequency_cm-1": 111, "symmetry": "Eu (⊥ c)", "relative_intensity": 1, "raman_active": false, "kinetic_energy": "Sr 94%"}, {"frequency_cm-1": 117, "symmetry": "A1g", "relative_intensity": null, "raman_active": true, "kinetic_energy": "Sr 98%"}, {"frequency_cm-1": 121, "symmetry": "A2g", "relative_intensity": null, "raman_active": false, "kinetic_energy": "Sr 98%"}, {"frequency_cm-1": 126, "symmetry": "Eu (⊥ c)", "relative_intensity": 30, "raman_active": false, "kinetic_energy": "Li 34%, Sr 33%, Sb 19%"}, {"frequency_cm-1": 133, "symmetry": "A1u", "relative_intensity": null, "raman_active": false, "kinetic_energy": "Sr 60%, Sb 30%"}, {"frequency_cm-1": 141, "symmetry": "Eg", "relative_intensity": null, "raman_active": true, "kinetic_energy": "Sr 74%, O 24%"}, {"frequency_cm-1": 149, "symmetry": "Eu (⊥ c)", "relative_intensity": 3, "raman_active": false, "kinetic_energy": "Sb 44%, O 27%, Li 16%", "motion": "shifts SbO₆ groups"}, {"frequency_cm-1": 158, "symmetry": "Eg", "relative_intensity": null, "raman_active": true, "kinetic_energy": "O 57%, Sr 43%", "motion": "turns SbO₆ groups"}, {"frequency_cm-1": 159, "symmetry": "A2u (∥ c)", "relative_intensity": 0, "raman_active": false, "kinetic_energy": "Sr 59%, Sb 26%"}, {"frequency_cm-1": 170, "symmetry": "A2g", "relative_intensity": null, "raman_active": false, "kinetic_energy": "O 99%", "motion": "turns SbO₆ groups"}, {"frequency_cm-1": 171, "symmetry": "Eg", "relative_intensity": null, "raman_active": true, "kinetic_energy": "Sr 57%, O 32%"}, {"frequency_cm-1": 173, "symmetry": "Eg", "relative_intensity": null, "raman_active": true, "kinetic_energy": "Sr 58%, O 39%"}, {"frequency_cm-1": 183, "symmetry": "A2g", "relative_intensity": null, "raman_active": false, "kinetic_energy": "Sr 97%"}, {"frequency_cm-1": 192, "symmetry": "A1u", "relative_intensity": null, "raman_active": false, "kinetic_energy": "Sb 41%, Sr 37%, O 22%", "motion": "shifts SbO₆ groups"}, {"frequency_cm-1": 194, "symmetry": "Eu (⊥ c)", "relative_intensity": 14, "raman_active": false, "kinetic_energy": "Sr 32%, O 30%, Sb 19%"}, {"frequency_cm-1": 199, "symmetry": "Eu (⊥ c)", "relative_intensity": 70, "raman_active": false, "kinetic_energy": "Sr 63%, O 28%"}, {"frequency_cm-1": 204, "symmetry": "A1g", "relative_intensity": null, "raman_active": true, "kinetic_energy": "O 99%", "motion": "turns SbO₆ groups"}, {"frequency_cm-1": 235, "symmetry": "A2u (∥ c)", "relative_intensity": 93, "raman_active": false, "kinetic_energy": "O 64%, Li 28%"}, {"frequency_cm-1": 245, "symmetry": "A2u (∥ c)", "relative_intensity": 29, "raman_active": false, "kinetic_energy": "O 87%", "motion": "bends SbO₆ groups"}, {"frequency_cm-1": 253, "symmetry": "Eg", "relative_intensity": null, "raman_active": true, "kinetic_energy": "Li 47%, O 30%, Sr 23%"}, {"frequency_cm-1": 265, "symmetry": "Eu (⊥ c)", "relative_intensity": 2, "raman_active": false, "kinetic_energy": "O 98%", "motion": "bends SbO₆ groups"}, {"frequency_cm-1": 291, "symmetry": "A1u", "relative_intensity": null, "raman_active": false, "kinetic_energy": "O 98%", "motion": "bends SbO₆ groups"}, {"frequency_cm-1": 303, "symmetry": "A2g", "relative_intensity": null, "raman_active": false, "kinetic_energy": "Li 52%, O 46%"}, {"frequency_cm-1": 327, "symmetry": "Eu (⊥ c)", "relative_intensity": 59, "raman_active": false, "kinetic_energy": "O 69%, Sb 22%", "motion": "bends SbO₆ groups"}, {"frequency_cm-1": 365, "symmetry": "Eu (⊥ c)", "relative_intensity": 56, "raman_active": false, "kinetic_energy": "O 58%, Li 21%, Sb 19%", "motion": "bends SbO₆ groups"}, {"frequency_cm-1": 380, "symmetry": "Eg", "relative_intensity": null, "raman_active": true, "kinetic_energy": "O 98%", "motion": "bends SbO₆ groups"}, {"frequency_cm-1": 403, "symmetry": "A2g", "relative_intensity": null, "raman_active": false, "kinetic_energy": "O 56%, Li 43%"}, {"frequency_cm-1": 404, "symmetry": "Eu (⊥ c)", "relative_intensity": 29, "raman_active": false, "kinetic_energy": "O 72%, Sb 23%", "motion": "bends SbO₆ groups"}, {"frequency_cm-1": 407, "symmetry": "Eg", "relative_intensity": null, "raman_active": true, "kinetic_energy": "O 94%", "motion": "bends SbO₆ groups"}, {"frequency_cm-1": 413, "symmetry": "A1g", "relative_intensity": null, "raman_active": true, "kinetic_energy": "O 100%", "motion": "bends SbO₆ groups"}, {"frequency_cm-1": 424, "symmetry": "A1u", "relative_intensity": null, "raman_active": false, "kinetic_energy": "O 79%, Sb 20%", "motion": "bends SbO₆ groups"}, {"frequency_cm-1": 442, "symmetry": "A2u (∥ c)", "relative_intensity": 5, "raman_active": false, "kinetic_energy": "Li 48%, O 28%, Sb 23%"}, {"frequency_cm-1": 540, "symmetry": "Eg", "relative_intensity": null, "raman_active": true, "kinetic_energy": "O 100%", "motion": "stretches Sb–O antisymmetrically"}, {"frequency_cm-1": 569, "symmetry": "Eu (⊥ c)", "relative_intensity": 10, "raman_active": false, "kinetic_energy": "O 92%", "motion": "stretches Sb–O antisymmetrically"}, {"frequency_cm-1": 573, "symmetry": "A2u (∥ c)", "relative_intensity": 66, "raman_active": false, "kinetic_energy": "O 92%", "motion": "stretches Sb–O antisymmetrically"}, {"frequency_cm-1": 588, "symmetry": "Eg", "relative_intensity": null, "raman_active": true, "kinetic_energy": "O 97%", "motion": "stretches Sb–O antisymmetrically"}, {"frequency_cm-1": 597, "symmetry": "Eu (⊥ c)", "relative_intensity": 100, "raman_active": false, "kinetic_energy": "O 91%", "motion": "stretches Sb–O antisymmetrically"}, {"frequency_cm-1": 603, "symmetry": "A1u", "relative_intensity": null, "raman_active": false, "kinetic_energy": "O 92%", "motion": "stretches Sb–O antisymmetrically"}, {"frequency_cm-1": 671, "symmetry": "A1g", "relative_intensity": null, "raman_active": true, "kinetic_energy": "O 100%", "motion": "stretches Sb–O symmetrically"}, {"frequency_cm-1": 672, "symmetry": "A2g", "relative_intensity": null, "raman_active": false, "kinetic_energy": "O 98%", "motion": "stretches Sb–O symmetrically"}]}, "ground_state": {"method": "r²SCAN", "program": "dft", "energy_above_hull_meV_per_atom": 0, "magnetic_order": "none"}, "notes_on_the_results": {"notes": ["The second strongest line, at 235 cm⁻¹, is 93% as strong as the strongest, so a small error could make them change places.", "The Born charges, as means over directions and each element's atoms, are 1.07 for Li, 2.47 for Sr, 4.31 for Sb and −2.13 for O. A line's dipole needn't follow from the mean Born charges, since their principal values run from 0.89 to 1.44 for Li and from −2.77 to −1.76 for O."]}, "run_times": {"this_property": ["r²SCAN DFPT Γ-point phonons, permittivity and Born charges with their ground state (22 atoms, 32 k-points, further k-points of its own for the field's response): 42 s on 16 vCPUs (AMD EPYC)."]}}